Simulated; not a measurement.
{"formula": "Ti4Ir5Ga", "space_group": "P4/mmm", "property": "Bader charges", "method": {"name": "r²SCAN, with Bader's analysis of the density", "program": "our DFT code", "known_error": "In our tests on over 100 crystals, our DFT code's and VASP's mean charges of an element differed by 0.01 e in the median, and by about 0.3 e at most, in perchlorates, where our DFT code's match a calculation with all the electrons."}, "notes": ["Sites are numbered by element in the order of the structure's list, and are given only where an element's atoms differ by 0.05 e or more.", "A Bader charge is not an oxidation state: in a salt it's usually smaller, and in an alloy it also counts how the atoms share the space.", "Our own script averages the atoms' charges, and gives any maximum of the density on a bond between two like atoms of a non-metal or metalloid to those atoms.", "Electrons between the atoms, as in an electride, count as an atom's unless the density has a maximum there.", "The values leave out spin–orbit coupling."], "values": {"mean_charges_e": {"Ti": 1.55, "Ir": -1.4, "Ga": 0.78}, "charges_of_unlike_sites_e": {"Ir1": -1.54, "Ir2": -1.52, "Ir3": -1.21}, "mean_basin_volumes_Å3": {"Ti": 8.9, "Ir": 20.2, "Ga": 10.2}}, "structure": {"cell": {"a": 2.925, "c": 17.146}, "sites": [["Ti", "2g", 0, 0, 0.1014], ["Ti", "2g", 0, 0, 0.3051], ["Ir", "1c", 0.5, 0.5, 0], ["Ir", "2h", 0.5, 0.5, 0.2016], ["Ir", "2h", 0.5, 0.5, 0.4045], ["Ga", "1b", 0, 0, 0.5]], "relaxed_in": "r²SCAN", "starting_structure": "a calculated one from the Alexandria database"}, "ground_state": {"method": "r²SCAN", "program": "our DFT code", "energy_above_hull_meV_per_atom": 53, "magnetic_order": "none"}, "run_times": {"this_property": ["Our DFT code, r²SCAN single point with Bader charges (10 atoms, 576 k-points): 29 s on 4 vCPUs (AMD EPYC)."]}}